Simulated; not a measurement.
{"formula": "Y3Rh2PtSn3", "space_group": "P-62m", "property": "electric field gradients and quadrupole couplings", "method": {"name": "r²SCAN", "program": "dft", "known_error": "These runs use's own PAW data, which differ from the ground state's."}, "notes": ["The gradients are for atoms at rest. Vzz is the tensor's principal value of largest size.", "Spin–orbit coupling is left out, which can move the gradients at and beside Pt and Sn. In our tests it moved some heavy elements' by next to nothing, and Bi's in Bi₂Se₃ by over half.", "We haven't compared a gradient at Pt with measurement, so the known error doesn't cover it."], "caution": "Some of these results are doubtful; see the notes after them.", "values": {"sites": {"Y": {"Vzz_1e21_V_per_m2": -2.55, "asymmetry": 0.99}, "Rh": {"Vzz_1e21_V_per_m2": 18.1, "asymmetry": 0.0}, "Pt": {"Vzz_1e21_V_per_m2": 9.18, "asymmetry": 0.0, "Vzz_axis": "along c"}, "Sn": {"Vzz_1e21_V_per_m2": -13.0, "asymmetry": 0.01}}}, "structure": {"cell": {"a": 7.493, "c": 3.929}, "sites": [["Y", "3f", 0.4046, 0, 0], ["Rh", "2d", "1/3", "2/3", 0.5], ["Pt", "1a", 0, 0, 0], ["Sn", "3g", 0.7356, 0, 0.5]], "relaxed_in": "r²SCAN", "starting_structure": "a calculated one from the Open Quantum Materials Database"}, "ground_state": {"method": "r²SCAN", "program": "dft", "energy_above_hull_meV_per_atom": 43, "magnetic_order": "none"}, "notes_on_the_results": {"notes": ["By Löwdin's projections in the DFT code, Pt's d orbitals hold 8.99 electrons, and dxy + dx²−y² − (dxz + dyz)/2 − dz² is +0.07, with z along the axis of Vzz. These counts move charge from anions to cations, so they compare only between sites with like neighbours, and to about 0.03 electron. A positive imbalance makes Vzz more positive, but uneven p orbitals, which aren't counted, often outweigh it.", "The gradient at Pt is what is left of large parts that cancel.", "At Y, Rh and Sn, a coarser mesh of k-points may change the gradient by up to a quarter, or by 0.04 × 10²¹ V/m² where it is small.", "Where the asymmetry is near 1, Vzz's sign and axis say little."]}, "run_times": {"this_property": ["r²SCAN single point with electric field gradients (9 atoms, 2,541 k-points): 2.6 min on 4 vCPUs (Intel Xeon).", "r²SCAN single point with electric field gradients on a coarser k-mesh as a check (9 atoms, 1,296 k-points): 2.3 min on 4 vCPUs (Intel Xeon).", "r²SCAN single point (9 atoms, 637 k-points): 41 s on 4 vCPUs (AMD EPYC).", "Together these used 22 vCPU-minutes."]}}